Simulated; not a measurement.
{"material": "amorphous Si₆₂Na₂₀Li₁₈ oxide", "nominal_atomic_percent": {"Li": 7.41, "Na": 8.23, "O": 58.85, "Si": 25.51}, "how_its_cells_were_made": "The learned potential PET-MAD-S 1.6 cooled 6 melts of about 102 atoms (starting temperature 3700 to 4500 K) at 100 to 120 K/ps, with its pressure corrected to DFT's, to 45% of their starting temperature, and then to 300 K in a few ps. VASP, in r²SCAN+rVV10 without spin, then relaxed each glass's atoms and volume at 0 K. Springs kept the hot anions from pairing. So fast a quench leaves more disorder than a real glass has, and the composition may really crystallise or unmix.", "cell": "Number 4 of 6. One cell's values scatter about the glass's.", "atoms_in_the_cell": {"Li": 7, "Na": 9, "O": 60, "Si": 26}, "structure": {"method": "A learned potential's quench, last relaxed in r²SCAN+rVV10 by our DFT code.", "cubic_cell_side_angstrom": 11.101, "positions_angstrom": {"Li": [[3.58, 4.91, 5.88], [0.32, 8.83, 1.76], [1.5, 6.73, 3.94], [1.97, 4.59, 10.62], [1.58, 10.86, 2.59], [7.71, 7.12, 10.49], [10.46, 0.65, 3.83]], "Na": [[0.23, 5.77, 8.72], [3.22, 4.14, 3.15], [10.38, 8.31, 10.48], [7.9, 3.31, 1.56], [2.66, 6.5, 1.37], [8.91, 9.43, 3.62], [3.01, 0.82, 4.64], [0.96, 10.84, 10.17], [7.75, 10.09, 9.61]], "O": [[3.38, 4.29, 0.81], [3.76, 7.84, 9.83], [5.02, 2.43, 10.88], [1.02, 11.03, 4.43], [10.42, 9.45, 5.57], [9.46, 6.89, 6.49], [9.06, 2.89, 7.65], [5.08, 0.45, 9.08], [3.95, 3.17, 5.2], [5.25, 5.61, 7.19], [9.77, 7.92, 1.51], [0.35, 1.93, 9.97], [8.17, 3.1, 3.91], [6.71, 1.48, 2.59], [0.54, 2.03, 7.4], [9.6, 1.71, 0.79], [9.06, 9.14, 7.81], [7.51, 6.59, 1.5], [7.34, 5.67, 5.59], [5.47, 5.98, 3.15], [2.64, 1.44, 8.83], [10.95, 10.81, 1.89], [1.17, 5.38, 2.64], [9.82, 4.86, 4.98], [0.22, 3.81, 0.64], [0.84, 8.46, 3.57], [1.57, 6.34, 10.48], [4.34, 9.36, 0.72], [4.8, 4.66, 9.63], [0.48, 10.11, 7.85], [9.11, 6.91, 9.18], [7.26, 1.93, 9.46], [10.73, 3.23, 3.09], [3.11, 10.12, 8.02], [1.65, 3.99, 8.85], [8.47, 0.47, 4.31], [5.42, 7.48, 5.33], [3.41, 10.84, 2.74], [6.28, 1.82, 5.26], [9.78, 10.51, 10.54], [9.25, 3.56, 10.14], [4.13, 8.28, 3.14], [6.03, 4.52, 0.94], [6.41, 8.41, 10.27], [1.9, 8.97, 5.94], [1.67, 7.89, 8.38], [10.22, 2.28, 5.36], [3.25, 6.15, 4.5], [9.53, 0.42, 7.12], [5.99, 10.05, 2.55], [4.18, 0.97, 6.64], [8.81, 7.0, 3.83], [4.97, 6.87, 0.76], [5.36, 3.06, 7.5], [6.43, 0.31, 0.21], [7.09, 7.51, 7.42], [1.47, 8.88, 10.93], [7.22, 4.45, 8.67], [8.36, 10.65, 1.69], [9.6, 5.23, 2.0]], "Si": [[9.74, 0.01, 0.9], [6.0, 6.02, 1.63], [5.91, 1.31, 10.17], [8.85, 6.12, 5.2], [11.09, 4.51, 2.11], [0.83, 9.49, 4.78], [2.12, 7.75, 10.01], [4.96, 8.21, 10.85], [4.51, 7.01, 4.05], [6.26, 6.61, 6.38], [10.15, 10.05, 7.05], [1.84, 9.24, 7.52], [4.39, 9.69, 2.31], [9.01, 6.74, 2.19], [10.12, 1.9, 6.92], [6.85, 0.07, 1.77], [5.63, 4.44, 8.27], [1.36, 2.46, 8.74], [3.75, 0.49, 8.13], [10.42, 2.72, 10.93], [7.41, 1.61, 4.11], [8.18, 3.18, 8.97], [4.72, 4.0, 0.04], [9.71, 3.39, 4.33], [8.68, 7.54, 7.8], [4.96, 2.33, 6.08]]}}, "density": {"method": "The volume that VASP's r²SCAN+rVV10 gave after the learned potential's quench.", "known_error": "It was 4% from the measured density (root mean square) in 45 oxide glasses and dense films.", "g_per_cm3": 2.36}, "thermal_conductivity": {"method": "Calculated by the harmonic theory of Allen and Feldman, in r²SCAN+rVV10 without spin, by our plane-wave PAW DFT code. That relaxed the cell's atoms again at its volume, to 0.003 eV/Å, and found its force constants by perturbation theory, at 500 eV and Γ. They were interpolated to 4×4×4 wavevectors, with the long-ranged forces of the Born charges. A mode's diffusivity sums its couplings to the others by the heat flux, and we gave that sum's delta function a Gaussian's standard deviation of 1.3 meV, which is four spacings of the lower half of the modes. The modes have Bose–Einstein statistics, and the structure is frozen at every temperature. Anharmonicity, the long free paths of sound waves, any electrons' heat and a film's interfaces are left out.", "known_error": "It usually reads low, and it failed its check on films. For about 55 bulk oxide glasses at room temperature, it gave a median 0.8 of the measured value, and 0.65 to 1.1 for eight in ten. About a quarter of those were measured as diffusivities, which we multiplied by our own heat capacities. For 19 oxide and nitride films the median was 0.8 too, but that range was 0.5 to 1.6, and it predicted the changes between one laboratory's films no better than assuming none. In–Zn and In–Ga–Zn oxides read 0.45 to 0.75, and no oxide of Hf or Zr could be checked. Other temperatures are nearly unchecked, and the cold values can be much lower still, as Si₃N₄'s was at 100 K.", "at_300_k_w_per_m_k": 0.865, "along_x_y_and_z_at_300_k_w_per_m_k": [0.866, 0.758, 0.97], "by_temperature_w_per_m_k": {"100 K": 0.436, "150 K": 0.606, "200 K": 0.721, "250 K": 0.804, "300 K": 0.865, "400 K": 0.948, "500 K": 0.999, "600 K": 1.03}}, "dielectric_response": {"method": "Perturbation theory in r²SCAN+rVV10 by our DFT code, on a shifted 2×2×2 mesh, with the ions' part from the harmonic modes at Γ. One soft mode can dominate that part in a cell.", "known_error": "These weren't themselves checked against measurements. In 356 oxide cells both constants were a median 2% above those of a method in VASP, whose static constant erred by about 25% against measured oxides. That one was 1.6 to 1.8 times too high for five of nine films with much La or Zr, and only 0.4 to 0.6 of the four highest measured constants, those of Nb₂O₅, SrTa₂O₆, LaLuO₃ and a bismuth borate.", "electronic_dielectric_constant": 2.26, "static_dielectric_constant": 5.4, "mean_born_charges_e": {"Li": 1.03, "Na": 1.07, "O": -1.61, "Si": 3.07}}, "run_times": ["r²SCAN+rVV10 relaxation, perturbation theory with a field and Allen–Feldman sums in our DFT code (102 atoms): 415 s on 16 vCPUs (AMD EPYC)."]}